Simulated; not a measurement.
{"formula": "CdSe", "space_group": "P6_3mc", "property": "point defect", "of": {"defect": "N on Se's site", "site": ["Se", "2b", "1/3", "2/3", 0.4379]}, "method": {"name": "r²SCAN+rVV10 supercell at one k-point, searched from several starting structures in PBEsol, corrected for its size, and set against HSE06's band edges", "program": "VASP 6.6.1, with our DFT code for the band edges and the permittivity, and pydefect 0.10.1 for the correction", "known_error": "Twenty-four acceptors' levels were 0.26 eV from measured ones on average, and mostly too deep; formation energies were 0.5 eV off for Schottky and Frenkel pairs, nearly all in halides, and a like calculation of neutral oxygen vacancies was 0.8 eV off."}, "notes": ["Charges from +3 to −1 were calculated, in a supercell of 56 atoms whose images lie 11.4 Å apart. There, at one mean-value k-point, away from Γ, VASP relaxed 15 defect structures with PBEsol, and then, with r²SCAN+rVV10, the best at each charge that the defect held. A relaxation stops, often at its first step in the second functional, once it is predicted to gain under 4 meV more in the first or 8 meV in the second, and that gain is counted. One that runs out of steps may have up to 50 meV left. The size correction (after Kumagai and Oba) uses a static permittivity of 9.7 to 9.9 by axis. Of two sites it is on the one that is lowest at a charge of −1, by 0.01 eV in PBEsol. Its other charges were started only there, and on another site its levels may differ.", "N₂ is taken as no richer than at 1000 K and 1 bar, and all else is at 0 K.", "The remaining notes are on the crystal's structure and ground state.", "A crystal with this formula and space group has been made, but this one began from another, predicted structure, and needn't have the same arrangement of atoms."], "caution": "Some of these results are doubtful; see the notes after them.", "values": {"host_band_gap_eV": 1.55, "stable_charges": null, "transition_levels": [{"charges": "0/-1", "above_valence_band_eV": null, "below_conduction_band_eV": null}], "formation_energy_with_fermi_level_at_valence_band_top_eV": {"0": null, "-1": 3.75}, "formation_energy_with_fermi_level_in_mid_gap_eV": 2.97, "growth_for_these_energies": {"favours_the_defect": "most", "chemical_potentials_from_elements_at_0_K_eV": {"N": -1.03, "Se": -1.45}, "in_equilibrium_with": ["elemental Cd", "N₂ gas at 1000 K and 1 bar"]}}, "structure": {"cell": {"a": 4.316, "c": 14.081}, "sites": [["Cd", "2a", 0, 0, 0], ["Cd", "2b", "1/3", "2/3", 0.2501], ["Se", "2a", 0, 0, 0.1877], ["Se", "2b", "1/3", "2/3", 0.4379]], "relaxed_in": "r²SCAN+rVV10", "starting_structure": "a calculated one from the Open Quantum Materials Database"}, "ground_state": {"method": "r²SCAN+rVV10", "program": "our DFT code", "energy_above_hull_meV_per_atom": 0, "magnetic_order": "none"}, "notes_on_the_results": {"notes": ["Aligned by the mean electrostatic potential, HSE06's valence-band top lies 0.27 eV below r²SCAN+rVV10's, and its conduction-band bottom 0.24 eV above r²SCAN+rVV10's, whose gap is 1.04 eV with the supercell's settings. Unless it is said below, a deep level stays put while those edges move, so its depth changes by that edge's shift.", "The level (0/−1) isn't settled: at a charge of 0, the search for a trapped hole found only one that has at most a quarter of its orbital on any one atom, and whose depth this method can't give. Such a carrier can still be a small polaron that one atom shares with its neighbours. By r²SCAN or r²SCAN+rVV10, with the self-interaction taken out, most that we examined had over two thirds of their orbital on seven atoms.", "At a charge of −1, it has 4 Cd at 2.18 Å, where Se had 4 Cd at 2.64 Å. At a charge of +2, with one unpaired electron and 82% of the atoms' spin on one N, it has 1 Se at 1.85 Å and 2 Cd at 2.16 to 2.34 Å, where Se had 4 Cd at 2.64 Å (of which 2 Cd are now 5.03 Å away), and lies 2.4 Å off the site.", "At a charge of +3 it or the atoms near it can rearrange, but the best such structure that was found misses being stable by 0.75 eV where it comes nearest: it has 1 Se at 1.77 Å and 2 Cd at 2.20 to 2.34 Å, where Se had 4 Cd at 2.64 Å (of which 2 Cd are now 4.72 to 4.78 Å away), and lies 2.1 Å off the site.", "These further numbers aren't settled. A state at a charge of 0 isn't counted, since a carrier might trap itself more deeply. If it is counted, then by r²SCAN+rVV10's own states, at +3, +2, +1, 0 and −1, (+2/0) lies 0.00 eV above the valence-band top, and (0/−1) lies 0.09 eV above the valence-band top. A carrier in a wide orbital is counted from its band edge there, and moves with it from r²SCAN to HSE06. The energy of a hole in a wide orbital depends on the cell. At its one k-point, the perfect crystal's highest filled level lies 0.14 eV below the valence-band top. At a charge of 0 the search for a trapped hole found one that is bound by 0.35 eV, but only 22% of it lies on its leading atom. The distortion that traps the hole costs 0.14 eV, so that its light would peak at 1.07 eV.", "The closed shell at a charge of +1 came out unstable beside a stable open one, from whose structure it wasn't started. So a lower form or spin of it may have been missed, and its energy and levels aren't settled. Whether a charge more positive than 0 is stable isn't known, since that turns on an energy that this method can't give.", "These numbers aren't settled, and are only for information. The charges that came out stable are +2, 0 and −1. With the Fermi level at the valence-band top, the formation energy came out at 4.40 eV at a charge of +3, 3.65 eV at +2, 4.51 eV at +1 and 3.65 eV or less at 0. A bound isn't a run's energy, but that of the next charge with a weakly bound carrier added.", "At a charge of +2 it has moved so far that it is really an interstitial beside a vacancy. Only the nearest neighbours are listed, so longer bonds may be left out.", "The remaining notes are on the crystal's structure and ground state.", "At its size, the gap in r²SCAN+rVV10 is typically 20 to 40% too narrow, by our tests, and can be under half the real one."]}, "run_times": {"this_property": ["Our DFT code, r²SCAN single point, 2 runs (8 atoms): 8 s (54 k-points) and 14 s (243 k-points) on 4 vCPUs (AMD EPYC).", "Our DFT code, r²SCAN single point with band energies, 3 runs (8 atoms): from 9 s (54 k-points, bands at 3 k-points) to 13 s (54 k-points, bands at 46 k-points) on 4 vCPUs (AMD EPYC), summing to 34 s.", "Our DFT code, HSE06 single point (8 atoms, 98 k-points): 45 s on 16 vCPUs (AMD EPYC).", "Our DFT code, r²SCAN DFPT Γ-point phonons, permittivity and Born charges with their ground state (8 atoms, 147 k-points, 400-point k-mesh for the density and further k-points of its own for the field's response): 86 s on 16 vCPUs (AMD EPYC).", "pydefect, finite-size charge corrections, 20 runs: 2 to 4 s each on 4 vCPUs, summing to 49 s.", "Its runs, timed or not, include those on the perfect crystal, and any on an element, but not those behind its hull of competing phases."]}}